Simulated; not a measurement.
{"formula": "La3Ru2Au", "space_group": "P4/mmm", "property": "relaxed structure and formation energy", "method": {"name": "r²SCAN", "program": "dft", "known_error": "On alloys and other crystals with few anions or none in our tests, it missed measured formation enthalpies by 0.05 eV per atom and volumes by 1.5% on average. Its competing phases and elements may have used any of our builds. Put on one zero, their energies agreed within 0.13 meV per atom in nine of ten, but about one magnetic run in fifty ended in another state."}, "notes": ["A learned potential took the relaxation's first steps, and DFT finished it. No distortion of lower symmetry was looked for, except any that an order of spins or orbitals brings, so the crystal may be unstable against one.", "The values with spin–orbit coupling rest on a further run, with no atom moved. All the others leave it out.", "The hull is built from a list of measured and predicted phases of these elements, in the same method. Most of those were relaxed by a learned potential and then loosely by DFT, which in a few left the potential's cell as it was.", "In our tests the cohesive energies of 22 transition metals missed by 0.4 eV per atom on average, and a compound carries its elements' errors in proportion.", "The states at the Fermi level are averaged over about 0.1 eV.", "A label such as La1 counts that element's sites, in the structure's order.", "The formation energy is relative to double hcp La, hcp Ru and fcc Au.", "Our list of phases has no other structure of this formula, so none was compared."], "values": {"formation_energy_eV_per_atom": -0.387, "energy_above_hull_meV_per_atom": 80, "cohesive_energy_eV_per_atom": 5.02, "band_gap_eV": 0.0, "states_at_fermi_level_per_eV_per_atom": 0.36, "unenhanced_sommerfeld_coefficient_mJ_per_K2_per_mol_of_atoms": 0.85, "density_g_per_cm3": 9.48, "volume_Å3_per_atom": 23.81, "magnetic_order": "none", "formation_energy_with_spin_orbit_eV_per_atom": -0.385, "band_gap_with_spin_orbit_eV": 0.0, "states_at_fermi_level_with_spin_orbit_per_eV_per_atom": 0.38, "dimensions_of_bonding": 3, "is_polar": false, "nearest_neighbours_Å": {"La–Ru": 3.02, "La–Au": 3.28}, "neighbours": {"La1": "8 Ru at 3.13 Å and 6 La (4 at 3.54 and 2 at 3.58 Å)", "La2": "4 Ru at 3.02 Å, 4 Au at 3.28 Å and 5 La (4 at 3.54 and 1 at 3.58 Å)", "Ru": "8 La (4 at 3.02 and 4 at 3.13 Å) and 4 Ru at 3.54 Å", "Au": "8 La at 3.28 Å and 4 Au at 3.54 Å"}, "shortest_distances_of_other_pairs_Å": {"Ru–Au": 3.83}, "lowest_mixture_of_other_formulas": [{"formula": "LaRu", "space_group": "P6_3/mmc", "share_of_atoms": 0.556, "formation_energy_eV_per_atom": -0.244, "structure_is_from": "OQMD"}, {"formula": "La4RuAu3", "space_group": "Pm", "share_of_atoms": 0.444, "formation_energy_eV_per_atom": -0.747, "structure_is_by_analogy": true}], "energy_above_that_mixture_meV_per_atom": 80}, "structure": {"cell": {"a": 3.537, "c": 11.421}, "sites": [["La", "1a", 0, 0, 0], ["La", "2g", 0, 0, 0.3137], ["Ru", "2h", 0.5, 0.5, 0.1649], ["Au", "1d", 0.5, 0.5, 0.5]], "relaxed_in": "r²SCAN", "before_relaxation": {"source": "a calculated one from the Alexandria database", "space_group": "P4/mmm", "cell": {"a": 3.542, "c": 11.471}, "sites": [["La", "1a", 0, 0, 0], ["La", "2g", 0, 0, 0.3138], ["Ru", "2h", 0.5, 0.5, 0.1649], ["Au", "1d", 0.5, 0.5, 0.5]]}}, "notes_on_the_results": {"notes": ["No lower state came from starting with parallel spins."]}, "run_times": {"relaxation_and_ground_state": ["The learned potential PET-MAD, first guess at the structure, which DFT may not use (6 atoms): 14 s on 4 vCPUs (Intel Xeon).", "r²SCAN single point, 5 runs (6 atoms): from 10 s (64 k-points, spin-polarised) to 18 s (256 k-points, spin-polarised, light settings) on 4 vCPUs (AMD EPYC), summing to 67 s.", "r²SCAN relaxation (6 atoms, 288 k-points, 5 steps): 24 s on 4 vCPUs (AMD EPYC).", "r²SCAN single point with band energies (6 atoms, 324 k-points, bands at 156 k-points): 15 s on 4 vCPUs (AMD EPYC).", "r²SCAN single point with density of states (6 atoms, 128 k-points, 1,024-point k-mesh for the density of states): 17 s on 4 vCPUs (AMD EPYC).", "r²SCAN+SOC single point with density of states (6 atoms, 128 k-points, 1,024-point k-mesh for the density of states): 15 s on 16 vCPUs (AMD EPYC).", "Together these used 13 vCPU-minutes."]}}